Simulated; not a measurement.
{"formula": "Ba2SrAs4", "space_group": "Fdd2", "property": "point defect", "of": {"defect": "interstitial H"}, "method": {"name": "HSE06 supercell at one k-point, with the atoms held where r²SCAN+rVV10 left them after a search in PBEsol, and corrected for its size", "program": "VASP 6.6.1, with our DFT code for the band gap and the permittivities, and pydefect 0.10.1 for the correction", "known_error": "Hydrogen's levels were 0.09 eV from measured ones on average in eight semiconductors."}, "notes": ["Charges from +1 to −1 were calculated, in a supercell of 56 atoms whose images lie 12.2 Å apart. There, at one mean-value k-point, away from Γ, VASP relaxed twelve defect structures with PBEsol, and then, with r²SCAN+rVV10, the best at each charge that the defect held. A relaxation stops, often at its first step in the second functional, once it is predicted to gain under 4 meV more in the first or 8 meV in the second, and that gain is counted. One that runs out of steps may have up to 50 meV left. The size correction (after Kumagai and Oba) uses a static permittivity of 13.5 to 18.7 by axis.", "Only its likeliest places were calculated, so a lower one may have been missed. Only the nearest neighbours are listed, so longer bonds may be left out."], "caution": "The crystal's structure or ground state is in some doubt; see the notes after the results.", "structure": {"cell": {"a": 15.409, "b": 18.753, "c": 6.078}, "sites": [["Ba", "16b", -0.0008, 0.168, 0], ["Sr", "8a", 0, 0, 0.5172], ["As", "16b", 0.0819, 0, 0.0145], ["As", "16b", 0.0943, 0.3287, 0.9967]], "relaxed_in": "r²SCAN+rVV10", "starting_structure": "a calculated one, made by putting other elements into a structure from the Materials Project or the Crystallography Open Database and relaxing it with the learned potential PET-OMat"}, "values": {"host_band_gap_eV": 1.18, "stable_charges": [1, -1], "transition_levels": [{"charges": "+1/-1", "above_valence_band_eV": 0.74, "below_conduction_band_eV": 0.44}]}, "ground_state": {"method": "r²SCAN+rVV10", "program": "our DFT code", "energy_above_hull_meV_per_atom": 7, "magnetic_order": "none"}, "notes_on_the_results": {"notes": ["VASP then ran HSE06 on four of the defect's structures and on the perfect cell, with the atoms held. Those are the states that were stable in r²SCAN or might become so, and the hybrid hasn't tested any other charge. The valence-band top is the perfect cell's highest level, moved by r²SCAN's step from its k-point to the true top, and the gap of 1.2 eV is HSE06's by our DFT code.", "As the Fermi level rises through the gap, the defect's charge goes from +1 to −1. (+1/−1) lies 0.74 eV above the valence-band top and 0.44 eV below the conduction-band bottom. It takes more than one electron at once (negative U), and there the charge 0 lies 0.12 eV higher.", "Counting from the valence-band top, the study from r²SCAN+rVV10's energies, in the same gap, has (+1/−1) at 0.74 eV.", "At a charge of +1, it has 1 As at 1.54 Å. At a charge of −1, it has 1 As at 1.57 Å.", "The remaining notes are on the crystal's structure and ground state.", "At its size, the gap in r²SCAN+rVV10 is typically 20 to 40% too narrow, by our tests, and can be under half the real one."]}, "run_times": {"this_property": ["Our DFT code, r²SCAN single point, 2 runs (14 atoms): 17 s (24 k-points) and 42 s (96 k-points) on 4 vCPUs (AMD EPYC).", "Our DFT code, r²SCAN single point with band energies (14 atoms, 48 k-points, bands at 88 k-points): 30 s on 16 vCPUs (AMD EPYC).", "Our DFT code, r²SCAN single point with band energies (14 atoms, 48 k-points, bands at 4 k-points): 28 s on 4 vCPUs (AMD EPYC).", "Our DFT code, HSE06 single point with band energies (14 atoms, 45 k-points, bands at 2 k-points): 4.7 min on 16 vCPUs (AMD EPYC).", "Our DFT code, r²SCAN single point with band energies (14 atoms, 75 k-points, bands at 4 k-points): 45 s on 4 vCPUs (Intel Xeon).", "Our DFT code, r²SCAN DFPT Γ-point phonons, permittivity and Born charges with their ground state (14 atoms, 48 k-points, further k-points of its own for the field's response): 2.4 min on 16 vCPUs (AMD EPYC).", "pydefect, finite-size charge corrections, 17 runs: 2 to 3 s each on 4 vCPUs, summing to 44 s.", "Its runs, timed or not, include those on the perfect crystal, and the semilocal search for the defect's structures."]}}